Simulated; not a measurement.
{"formula": "VCo4Ni2", "space_group": "P1", "property": "magnetic ground state among collinear orders", "method": {"name": "r²SCAN", "program": "dft", "known_error": "On metals of V to Ni other than oxides and halides in our tests, it told rightly whether a magnet has a net moment or is an antiferromagnet in 82 of 96, made strong magnets' net moments 14% too large on average, and gave moments to 13 of 22 that have no magnetic order. Its competing phases and elements may have used any of our builds. Put on one zero, their energies agreed within 0.13 meV per atom in nine of ten, but about one magnetic run in fifty ended in another state."}, "notes": ["The moments are spins alone, and a site's is that within a sphere whose radius is about 0.4 of its atom's shortest bond.", "A label such as V1 counts that element's sites, in the structure's order.", "Moments that are too large can reverse the polarisation's sign, as they do in iron.", "r²SCAN puts the magnetic metals Cr, Fe and Co too low in energy beside many of their compounds, so one that has been made can seem unstable, most of all where that element is among its competing phases.", "In our tests r²SCAN made most magnetic metals' net moments too large, a few by over half. A weak moment can be several times too large, and even a large one may not be real."], "caution": "Some of these results are doubtful; see the notes after them.", "values": {"magnetic_order": "ferrimagnetic", "kind_of_order_is_decided_in_this_method": true, "net_moment_μB_per_formula_unit": 5.9, "magnetisation_T": 0.9, "site_moments_μB": {"V1": -1.08, "V2": -1.1, "Co1": 1.72, "Co2": 1.72, "Co3": 1.67, "Co4": 1.68, "Co5": 1.51, "Co6": 1.94, "Co7": 1.7, "Co8": 1.93, "Ni1": 0.49, "Ni2": 0.51, "Ni3": 0.37, "Ni4": 0.16}, "spin_polarisation_at_fermi_level_percent": -53, "list_of_orders": [{"order": "the ground state's order (spins opposed in none of the Co5–Co6 pairs at 2.41 Å, none of the Co2–Co8 pairs at 2.44 Å, none of the Co3–Co5 pairs at 2.44 Å, none of the Co2–Co3 pairs at 2.46 Å, all of the Co5–V1 pairs at 2.47 Å and all of the Co5–V2 pairs at 2.48 Å)", "energy_meV_per_magnetic_atom": 0}, {"order": "spins opposed in none of the Co5–Co6 pairs at 2.41 Å, none of the Co2–Co8 pairs at 2.44 Å, none of the Co3–Co5 pairs at 2.44 Å, none of the Co2–Co3 pairs at 2.46 Å and all of the Co5–V1 pairs at 2.47 Å (0.9 μB on only half of the V)", "energy_meV_per_magnetic_atom": 39}, {"order": "spins opposed in none of the Co5–Co6 pairs at 2.41 Å, none of the Co2–Co8 pairs at 2.44 Å, all of the Co3–Co5 pairs at 2.44 Å, none of the Co2–Co3 pairs at 2.46 Å and none of the Co5–V2 pairs at 2.48 Å (0.7 μB on only half of the V)", "energy_meV_per_magnetic_atom": 56}, {"order": "spins opposed in all of the Co5–Co6 pairs at 2.41 Å, none of the Co2–Co8 pairs at 2.44 Å, none of the Co3–Co5 pairs at 2.44 Å, none of the Co2–Co3 pairs at 2.46 Å, all of the Co5–V1 pairs at 2.47 Å and all of the Co5–V2 pairs at 2.48 Å (0.3 to 0.9 μB on V)", "energy_meV_per_magnetic_atom": 59}]}, "structure": {"cell": {"a": 4.947, "b": 5.61, "c": 6.099, "alpha": 111.97, "beta": 89.88, "gamma": 102.6}, "sites": [["V", "1a", 0, 0, 0], ["V", "1a", 0.4228, 0.7184, 0.5872], ["Co", "1a", 0.0645, 0.286, 0.438], ["Co", "1a", 0.1341, 0.5724, 0.8686], ["Co", "1a", 0.2165, 0.8625, 0.2917], ["Co", "1a", 0.3632, 0.4349, 0.1498], ["Co", "1a", 0.5, 0.0064, 0.0158], ["Co", "1a", 0.5746, 0.2872, 0.4323], ["Co", "1a", 0.6383, 0.5688, 0.8658], ["Co", "1a", 0.8586, 0.4351, 0.1518], ["Ni", "1a", 0.2816, 0.1444, 0.7193], ["Ni", "1a", 0.7138, 0.8594, 0.2934], ["Ni", "1a", 0.7817, 0.1455, 0.7205], ["Ni", "1a", 0.9257, 0.7165, 0.5755]], "relaxed_in": "r²SCAN", "starting_structure": "a calculated one from the Alexandria database"}, "ground_state": {"method": "r²SCAN", "program": "dft", "energy_above_hull_meV_per_atom": 83}, "notes_on_the_results": {"notes": ["By their coarse meshes of k-points, the list's energies can be several meV off.", "The polarisation is averaged over about 0.1 eV, and is negative since it favours the minority spin.", "Spins are parallel out to 2.45 Å, and opposed in all of the Co5–V1 pairs at 2.47 Å and in all of the Co2–V1 pairs at 2.47 Å. That leaves out the Ni atoms with smaller moments.", "This is the lowest state found from 55 collinear starts. The list's distances and energies, per magnetic atom, are from rougher runs with fewer k-points, on the structure relaxed from parallel spins. Some spins of a parallel start turned over by themselves, so there is no relaxed parallel state to compare with. The list leaves out further states, from +58 up. The atoms that count as magnetic here are all of the V, all of the Co and 1/4 of the Ni."]}}